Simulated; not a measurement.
{"formula": "Li3Zn2", "space_group": "R-3m", "property": "optical response and colour of a metal", "method": {"name": "r²SCAN", "program": "dft", "known_error": "In our tests on 21 metals, its reflectance near 633 nm missed the measured one by 4 percentage points in the median, but by 19 to 28 in copper, TiN and AuAl₂, and in an earlier test by 38 in VN."}, "notes": ["The spectrum is that of independent particles, without local fields or spin–orbit coupling. The free electrons' damping isn't calculated, but taken as 0.1 eV. The transitions between bands are smeared by 0.1 eV, and their lifetimes, which would smooth peaks and dips, are left out.", "A reflectance is a flat surface's at normal incidence, and the colour is that of its mirror reflection in daylight. They and ε are means over polarisations. The film is free-standing and has that mean ε, and the sunlight is AM1.5G. The sphere is far smaller than the wavelength, and a value for a range is a mean over photon energy.", "The lowest plasmon is taken as the first energy at which ε₁ rises through zero with an ε₂ under 2, or under 5 if that zero is sharp. The strongest peak of energy loss can lie far higher."], "structure": {"cell": {"a": 4.335, "c": 13.756}, "sites": [["Li", "3a", 0, 0, 0], ["Li", "6c", 0, 0, 0.4037], ["Zn", "6c", 0, 0, 0.1913]], "relaxed_in": "r²SCAN", "starting_structure": "a calculated one, made by putting other elements into a structure from the Materials Project or the Crystallography Open Database and relaxing it with the learned potential PET-OMat"}, "values": {"unscreened_plasma_energy_of_free_electrons_eV": 6.5, "least_unscreened_plasma_energy_over_polarisations_eV": 4.59, "polarisation_of_plasmon_and_onset": "across c", "lowest_plasmon_eV": 3.18, "interband_onset_eV": null, "width_of_clear_window_above_plasmon_eV": 0.0, "reflectance_percent": {"450 nm": 70, "550 nm": 78, "633 nm": 81, "650 nm": 82}, "permittivity_at_633_nm": {"ε1": -15, "ε2": 7.2}, "interband_ε2": {"0.5 eV": 38, "0.75 eV": 44, "1 eV": 27, "1.25 eV": 14, "1.5 eV": 12, "2 eV": 6.1, "3 eV": 2.0, "5 eV": 3.5}, "plasmonic_quality_−ε1/ε2_at_633_nm": 2.1, "colour_CIELAB": {"L*": 91, "a*": -1, "b*": 7, "C*": 7}, "sunlight_absorbed_by_an_opaque_piece_percent": 23, "daylight_through_a_10_nm_film_percent": 48, "width_of_hyperbolic_range_eV": 0.0, "absorption_of_a_small_sphere_in_water_um2_per_um3": {"400 to 700 nm": 46, "700 to 1350 nm": 3.2}, "mean_interband_ε2_from_800_to_2500_nm": 26}, "ground_state": {"method": "r²SCAN", "program": "dft", "energy_above_hull_meV_per_atom": 1, "magnetic_order": "none"}, "notes_on_the_results": {"notes": ["The free electrons' plasma energy is 6.50 eV (7.3 across c and 4.6 along c). The plasmon is given for light polarised across c, where the crystal conducts best. With the transitions between bands, the lowest plasmon lies at 3.18 eV, where that polarisation's ε₁ rises through zero and ε₂, with the free electrons' part, is 1.3. By axis, the lowest plasmons are: 3.18 eV across c and none under 8 eV (a zero at 3.02 eV is too damped) along c.", "Up to 8 eV, the mean ε₂ of the transitions between bands has a local peak of 14 at 3.8 eV. For light polarised across c, the ε₂ of the transitions between bands is already over 1 at 0.3 eV, the lowest energy that is looked at, so no onset is given. It is over 1 at the plasmon, so no clear window, in which it would stay under 1, opens there.", "At 633 nm, by axis, ε is −17 + 5.4i across c and −11 + 11i along c. Depending on the polarisation, it reflects 87% across c and 69% along c, a contrast of 18 points.", "Between 0.5 and 5 eV, a small sphere of it in water absorbs with its most prominent peak at 2.93 eV, where its cross-section for each volume is 174 μm² per μm³ and ε is −3.5 + 1.3i for the polarisation that absorbs most. The sphere's plasmon needs ε₁ near −3.5 and a small ε₂.", "From 3.03 eV to 3.17 eV, ε₁ is negative for one polarisation and positive for another. But to count as hyperbolic it has to be larger in size than ε₂ in both, and no such range is 0.05 eV wide. Within that stretch it comes nearest at 3.14 eV, where ε is −0.62 + 1.3i across c and 1.6 + 3.6i along c."]}, "run_times": {"this_property": ["r²SCAN single point with independent-particle optics (5 atoms, 800 k-points, 42 bands, k·p interpolation between the k-points): 28 s on 4 vCPUs (Intel Xeon)."]}}